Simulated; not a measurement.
{"formula": "Sc4Fe3In16", "space_group": "P4/mmm", "property": "orbital make-up of the electronic states", "method": {"name": "r²SCAN, with Löwdin's projections of the states", "program": "our DFT code", "known_error": "In our tests on 61 crystals, our DFT code and VASP agreed within 0.05 eV on a centre and 1 point on a share nine times in ten, but another choice of orbitals often changes a share by 10 to 60% of itself, and typically moves a centre by 0.1 eV, or by 0.3 for an early metal's d and 0.7 for a metal's p."}, "notes": ["Our DFT code projects the states on free atoms' orbitals, made orthogonal by Löwdin's method, and our own script averages over energy, so counts and shares are approximate.", "A shell's centre is the mean energy of the middle 80% of its filled states, over all its element's atoms, and its marks are the means around their 10% and 90% points. Its count includes its share of the bonds, so a formally empty shell has one too.", "Energies are from the Fermi level, and states are counted down to −12 eV, or −17 for Sc 3d, In 5s and In 5p. A shell may have gaps between its marks, so its centre is a mean and needn't be a level. Weight in a distant band can pull a mark far out, and the centre too.", "Densities of states are of both spins, and are converged to about 5%, except beside narrow peaks and in dips. Those at the Fermi level are averaged over about 0.1 eV, so beside a steep edge they take in its tail.", "The rest of the states lies in shells that aren't named, such as most elements' outer s, or in no orbital, as between the atoms. Most metals' empty p shells aren't projected on, so their neighbours' counts and shares take in part of that weight.", "The d shell of Sc is wide enough to take in part of the neighbours' states, so its weight in the filled states and at the Fermi level can be too high.", "These states are calculated without spin–orbit coupling, which would split In 5p.", "The remaining notes are on the crystal's structure and ground state.", "r²SCAN puts the magnetic metals Cr, Fe and Co too low in energy beside many of their compounds, so one that has been made can seem unstable, most of all where that element is among its competing phases.", "r²SCAN can give a metal moments that are too large, or that the real one lacks, and can choose the wrong order."], "caution": "The crystal's structure or ground state is in some doubt; see the notes after the results.", "values": {"filled_shells": {"Sc 3d": {"electrons_per_atom": 1.9, "centre_eV": -1.77, "lower_mark_eV": -5.2, "upper_mark_eV": -0.3}, "Fe 3d": {"electrons_per_atom": 6.8, "centre_eV": -2.6, "lower_mark_eV": -3.9, "upper_mark_eV": -0.7}, "In 5s": {"electrons_per_atom": 1.1, "centre_eV": -5.95, "lower_mark_eV": -9.1, "upper_mark_eV": -2.2}, "In 5p": {"electrons_per_atom": 2.2, "centre_eV": -3.49, "lower_mark_eV": -7.7, "upper_mark_eV": -0.9}}, "states_at_the_fermi_level_per_eV_per_atom": 0.43, "mean_states_per_eV_per_atom_in_ranges_from_the_fermi_level": {"−1.5 to 0 eV": 0.5, "−0.3 to 0 eV": 0.41, "0 to 0.3 eV": 0.42, "0 to 1.5 eV": 0.74}, "shares_at_the_fermi_level_percent": {"Fe 3d": 31, "In 5p": 30, "Sc 3d": 25, "In 5s": 9, "the rest": 5}, "states_at_the_fermi_level_per_eV_per_atom_of_its_element": {"Sc 3d": 0.63, "Fe 3d": 1.02, "In 5s": 0.056, "In 5p": 0.19}}, "structure": {"cell": {"a": 6.488, "c": 11.986}, "sites": [["Sc", "4i", 0, 0.5, 0.1912], ["Fe", "1a", 0, 0, 0], ["Fe", "2e", 0, 0.5, 0.5], ["In", "2g", 0, 0, 0.2116], ["In", "2h", 0.5, 0.5, 0.1948], ["In", "4j", 0.2744, 0.2744, 0], ["In", "8r", 0.2518, 0.2518, 0.3759]], "relaxed_in": "r²SCAN", "starting_structure": "a guess, made by putting other elements into a known structure and scaling its cell"}, "ground_state": {"method": "r²SCAN", "program": "our DFT code", "energy_above_hull_meV_per_atom": 110, "magnetic_order": "antiferromagnetic"}, "notes_on_the_results": {"notes": ["Within 1.5 eV of the Fermi level the density of states, per eV and atom and averaged over about 0.1 eV, is highest (1.33) at +1.45 eV. Within 1.5 eV of the Fermi level it is lowest (0.39) at −0.20 eV.", "The remaining notes are on the crystal's structure and ground state.", "In its magnetic order, a distortion shifts atoms by up to 0.01 Å, which is averaged out in the structure that is given."]}, "run_times": {"this_property": ["Our DFT code, r²SCAN single point with density of states (46 atoms, 108 k-points, 300-point k-mesh for the density of states, spin-polarised): 19 min on 16 vCPUs (Intel Xeon)."]}}